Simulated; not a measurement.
{"formula": "Nd4InSbS9", "space_group": "P4_32_12", "property": "the gap in a hybrid that is tuned to an exact condition in this crystal", "method": {"name": "an optimally tuned hybrid, starting from the crystal as relaxed in r²SCAN", "program": "Our DFT code; Quantum ESPRESSO 7.5 and the patched development version 8.0dev_s227 for the tuning; Wannier90 4.0.3", "run_in": "an optimally tuned hybrid", "in_general": "It is a PBE-based variant of Wing et al.'s hybrid (arXiv:2012.03278). Exact exchange has a share 1/ε∞ at long range. At short range it is tuned until removing an electron from a valence Wannier function costs its level's depth. Elements beyond Ni bring spin–orbit coupling. On 16 simple solids' measured cells, ours missed measured gaps by 0.13 eV on average, 0.4 at worst, allowing for omitted zero-point motion. Quantum ESPRESSO gives the energies, Wannier90 the function, pydefect the images' term and our DFT code the bands. Our own scripts find the share and the function's level and spread, and take spin–orbit coupling and off-mesh edges from a simpler hybrid.", "caveats": ["With r²SCAN's permittivity in place of a hybrid's, this version's gaps lay 0.1 eV under the published method's on average in 16 solids, and 0.3 eV under at most.", "Our PAW files hold the 4f electrons of Nd in the core, as those of a trivalent ion, so its 4f moments and levels are left out unless a method treats that shell by name."]}, "notes": ["The crystal as relaxed in r²SCAN was calculated, with no atom moved, in a hybrid based on PBE whose share of exact exchange changes smoothly with the distance between electrons, from one value to another, and is half-way at 1.3 Å. That distance, set by a range parameter of 0.2 per bohr, is held fixed. Quantum ESPRESSO and Wannier90 tuned the share, and our DFT code gave the bands.", "The 4f electrons of Nd are held in the core, so this is the gap between the other bands, and any 4f level inside it is missed. The hybrid's stated error wasn't measured on such crystals.", "Our DFT code can't include spin–orbit coupling with that core, and with Sb present the coupling may narrow the gap, by anything from next to nothing to some tenths of an eV or more."], "structure": {"cell": {"a": 10.209, "c": 28.038}, "sites": [["Nd", "8b", -0.0006, 0.2346, 0.3007], ["Nd", "8b", 0.0099, 0.3482, 0.4476], ["Nd", "8b", 0.057, 0.7262, 0.5934], ["Nd", "8b", 0.0599, 0.2748, 0.5892], ["In", "8b", 0.0118, 0.7951, 0.4537], ["Sb", "8b", 0.0093, 0.1368, 0.8065], ["S", "4a", 0.1949, 0.1949, 0], ["S", "4a", 0.8189, 0.8189, 0], ["S", "8b", -0.0017, 0.4968, 0.7821], ["S", "8b", 0.0048, 0.6013, 0.4016], ["S", "8b", 0.0042, 0.9854, 0.398], ["S", "8b", 0.0133, 0.1729, 0.7119], ["S", "8b", 0.0213, 0.812, 0.7], ["S", "8b", 0.1755, 0.7015, 0.8737], ["S", "8b", 0.1881, 0.2984, 0.3721], ["S", "8b", 0.1974, 0.7987, 0.9928]], "relaxed_in": "r²SCAN", "starting_structure": "a measured one from the Crystallography Open Database"}, "values": {"band_gap_by_the_optimally_tuned_hybrid_in_eV": 3.45, "excess_of_the_least_direct_gap_over_the_band_gap_by_the_optimally_tuned_hybrid_in_eV": 0, "tuned_share_of_exact_exchange_at_short_range_in_%": 28.4, "spread_of_the_Wannier_function_that_it's_tuned_on_in_Å²": 2.61}, "notes_on_the_results": {"notes": ["At long range the share is 14.2%, the inverse of the electronic permittivity, which by perturbation theory in r²SCAN is 7.02, the mean of the principal values 6.81, 6.81 and 7.44.", "The share at short range was tuned on a Wannier function of the topmost isolated valence bands (26 per formula unit). Of the functions nearest to S, which make up 98% of the levels near the valence top, it had the highest mean level in a first trial. Its centre is at S, and its spread is 2.61 Å².", "In exact theory, taking an electron out of the highest filled level costs just that level's depth. A solid's bands are too spread out to show whether a hybrid obeys this, so it is asked of the function. In a cell of 120 atoms, with 0.11 eV added for the hole's periodic images, taking the electron out cost 0.05 eV more than the depth at a share of 26%, and 0.03 eV less than the depth at a share of 30%. A straight line through those gives the tuned share, 28.4%. An error of a tenth in the images' term would move that by 0.6 points.", "Band gap in the tuned hybrid, without spin–orbit coupling: 3.45 eV, direct, at Γ."]}, "run_times": {"this_calculation": ["Our DFT code, r²SCAN DFPT permittivity and Born charges with their ground state (120 atoms, 9 k-points, 72-point k-mesh for the field's response in a reduced basis): 32 min on 32 vCPUs (AMD EPYC).", "pydefect, image-charge correction: 4 s on 4 vCPUs (AMD EPYC).", "Our DFT code, PBE-based global hybrid single point with band energies (120 atoms, 4 k-points, bands at 1 k-point): 38 min on 32 vCPUs (AMD EPYC).", "Our DFT code, range-separated hybrid single point (120 atoms, 4 k-points): 1.8 h on 32 vCPUs (AMD EPYC)."]}}